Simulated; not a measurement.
{"series": "A free film of a compound in the phase polar orthorhombic (Pca2₁) with (100) faces, 6 layers of cations thick, in a 1×2 cell, at its crystal's own lattice, bare, doped with 1 × (1 Al for the host's cation and 1 interstitial H) in the cell", "what_changes": "the compound", "about": "These values are gathered from the members' own records, and the series may have further members that aren't given here. A pair of members is compared in the methods that have both. The methods disagree on it if two put it in opposite orders, each by more than any stated margin, and it's otherwise too close to tell if one is within that margin. Signs are counted likewise. A percentage is null where the mean size is within the margin. Agreement between methods doesn't show that they're right.", "quantities": [{"quantity": "the segregation energy from the middle to the top layer, in eV for each atom of the first-named dopant", "methods_and_checks": ["Single points, in VASP unless another code is named, on r²SCAN+rVV10 structures that the learned potential PET-MAD searched, at 0 K with static nuclei. One-shot HSE06 is HSE06's energy and levels on r²SCAN+rVV10's orbitals, without self-consistency. Each member is in the lowest form that was found to keep its phase and its dopants' depth, and their sites in those needn't be alike. r²SCAN+rVV10's segregation energies, against 4 estimated from annealed surfaces (Y in ZrO2 and Al2O3, Ca in MgO and Mg in Al2O3): 143% off on average (our mark is 50%), and 3 are too large in size; 4 of 4 have the right sign. This missed our marks. Their trends across dopants, and the solution energies, are unchecked. A search with twice the effort, from another seed, found a lower form, by over 0.05 eV a cell, in 3 of 35 of the dopants' depths that keep their phase. The largest gain was 1.05 eV a cell, or 70% of their mean solution energy."], "members": [{"member": "HfO2", "note": "Its record lists doubts.", "r²SCAN+rVV10": -1.702, "r²SCAN": -1.64, "PBEsol": -1.536, "LDA": -1.63, "one-shot HSE06": -1.704}, {"member": "ZrO2", "note": "Its record lists doubts. With the dopants in the second layer, it was found to keep its phase only in another form than like films', far above one that doesn't, so no value here counts from there.", "r²SCAN+rVV10": -1.577, "r²SCAN": -1.541, "PBEsol": -1.481, "LDA": -1.582, "one-shot HSE06": -1.702}], "agreement": {"margin": 0.03, "all methods": {"on_each_member's_sign": {"agree": 2, "disagree": 0}, "on_each_pair's_order": {"agree": 0, "disagree": 0, "too_close_to_tell": 1}}, "r²SCAN against r²SCAN+rVV10": {"on_each_member's_sign": {"agree": 2, "disagree": 0}, "on_each_pair's_order": {"agree": 1, "disagree": 0}, "mean_difference": 0.049, "mean_absolute_difference_as_percent_of_the_mean_size": 3.0, "mean_absolute_difference_in_changes_between_members_as_percent_of_their_mean_size": 20.8}, "PBEsol against r²SCAN+rVV10": {"on_each_member's_sign": {"agree": 2, "disagree": 0}, "on_each_pair's_order": {"agree": 1, "disagree": 0}, "mean_difference": 0.131, "mean_absolute_difference_as_percent_of_the_mean_size": 8.0, "mean_absolute_difference_in_changes_between_members_as_percent_of_their_mean_size": 56.0}, "LDA against r²SCAN+rVV10": {"on_each_member's_sign": {"agree": 2, "disagree": 0}, "on_each_pair's_order": {"agree": 1, "disagree": 0}, "mean_difference": 0.0335, "mean_absolute_difference_as_percent_of_the_mean_size": 2.3, "mean_absolute_difference_in_changes_between_members_as_percent_of_their_mean_size": 61.6}, "one-shot HSE06 against r²SCAN+rVV10": {"on_each_member's_sign": {"agree": 2, "disagree": 0}, "on_each_pair's_order": {"agree": 0, "disagree": 0, "too_close_to_tell": 1}, "mean_difference": -0.0635, "mean_absolute_difference_as_percent_of_the_mean_size": 3.9, "mean_absolute_difference_in_changes_between_members_as_percent_of_their_mean_size": 98.4}}}, {"quantity": "the solution energy in the middle, against the dopants' and the host's own compounds and free H2O at 0 K, in eV for each atom of the first-named dopant", "methods_and_checks": ["Single points, in VASP unless another code is named, on r²SCAN+rVV10 structures that the learned potential PET-MAD searched, at 0 K with static nuclei. One-shot HSE06 is HSE06's energy and levels on r²SCAN+rVV10's orbitals, without self-consistency. Each member is in the lowest form that was found to keep its phase and its dopants' depth, and their sites in those needn't be alike. r²SCAN+rVV10's segregation energies, against 4 estimated from annealed surfaces (Y in ZrO2 and Al2O3, Ca in MgO and Mg in Al2O3): 143% off on average (our mark is 50%), and 3 are too large in size; 4 of 4 have the right sign. This missed our marks. Their trends across dopants, and the solution energies, are unchecked. A search with twice the effort, from another seed, found a lower form, by over 0.05 eV a cell, in 3 of 35 of the dopants' depths that keep their phase. The largest gain was 1.05 eV a cell, or 70% of their mean solution energy."], "members": [{"member": "HfO2", "note": "Its record lists doubts.", "r²SCAN+rVV10": 0.509, "r²SCAN": 0.482, "PBEsol": 0.481, "LDA": 0.46, "one-shot HSE06": 0.563}, {"member": "ZrO2", "note": "Its record lists doubts. With the dopants in the second layer, it was found to keep its phase only in another form than like films', far above one that doesn't, so no value here counts from there.", "r²SCAN+rVV10": 0.535, "r²SCAN": 0.527, "PBEsol": 0.528, "LDA": 0.503, "one-shot HSE06": 0.655}], "agreement": {"margin": 0.03, "all methods": {"on_each_member's_sign": {"agree": 2, "disagree": 0}, "on_each_pair's_order": {"agree": 0, "disagree": 0, "too_close_to_tell": 1}}, "r²SCAN against r²SCAN+rVV10": {"on_each_member's_sign": {"agree": 2, "disagree": 0}, "on_each_pair's_order": {"agree": 0, "disagree": 0, "too_close_to_tell": 1}, "mean_difference": -0.0175, "mean_absolute_difference_as_percent_of_the_mean_size": 3.4, "mean_absolute_difference_in_changes_between_members_as_percent_of_their_mean_size": null}, "PBEsol against r²SCAN+rVV10": {"on_each_member's_sign": {"agree": 2, "disagree": 0}, "on_each_pair's_order": {"agree": 0, "disagree": 0, "too_close_to_tell": 1}, "mean_difference": -0.0175, "mean_absolute_difference_as_percent_of_the_mean_size": 3.4, "mean_absolute_difference_in_changes_between_members_as_percent_of_their_mean_size": null}, "LDA against r²SCAN+rVV10": {"on_each_member's_sign": {"agree": 2, "disagree": 0}, "on_each_pair's_order": {"agree": 0, "disagree": 0, "too_close_to_tell": 1}, "mean_difference": -0.0405, "mean_absolute_difference_as_percent_of_the_mean_size": 7.8, "mean_absolute_difference_in_changes_between_members_as_percent_of_their_mean_size": null}, "one-shot HSE06 against r²SCAN+rVV10": {"on_each_member's_sign": {"agree": 2, "disagree": 0}, "on_each_pair's_order": {"agree": 0, "disagree": 0, "too_close_to_tell": 1}, "mean_difference": 0.087, "mean_absolute_difference_as_percent_of_the_mean_size": 16.7, "mean_absolute_difference_in_changes_between_members_as_percent_of_their_mean_size": null}}}, {"quantity": "the solution energy in the top layer, against the dopants' and the host's own compounds and free H2O at 0 K, in eV for each atom of the first-named dopant", "methods_and_checks": ["Single points, in VASP unless another code is named, on r²SCAN+rVV10 structures that the learned potential PET-MAD searched, at 0 K with static nuclei. One-shot HSE06 is HSE06's energy and levels on r²SCAN+rVV10's orbitals, without self-consistency. Each member is in the lowest form that was found to keep its phase and its dopants' depth, and their sites in those needn't be alike. r²SCAN+rVV10's segregation energies, against 4 estimated from annealed surfaces (Y in ZrO2 and Al2O3, Ca in MgO and Mg in Al2O3): 143% off on average (our mark is 50%), and 3 are too large in size; 4 of 4 have the right sign. This missed our marks. Their trends across dopants, and the solution energies, are unchecked. A search with twice the effort, from another seed, found a lower form, by over 0.05 eV a cell, in 3 of 35 of the dopants' depths that keep their phase. The largest gain was 1.05 eV a cell, or 70% of their mean solution energy."], "members": [{"member": "HfO2", "note": "Its record lists doubts.", "r²SCAN+rVV10": -1.193, "r²SCAN": -1.158, "PBEsol": -1.055, "LDA": -1.17, "one-shot HSE06": -1.141}, {"member": "ZrO2", "note": "Its record lists doubts. With the dopants in the second layer, it was found to keep its phase only in another form than like films', far above one that doesn't, so no value here counts from there.", "r²SCAN+rVV10": -1.042, "r²SCAN": -1.014, "PBEsol": -0.953, "LDA": -1.079, "one-shot HSE06": -1.047}], "agreement": {"margin": 0.03, "all methods": {"on_each_member's_sign": {"agree": 2, "disagree": 0}, "on_each_pair's_order": {"agree": 1, "disagree": 0}}, "r²SCAN against r²SCAN+rVV10": {"on_each_member's_sign": {"agree": 2, "disagree": 0}, "on_each_pair's_order": {"agree": 1, "disagree": 0}, "mean_difference": 0.0315, "mean_absolute_difference_as_percent_of_the_mean_size": 2.8, "mean_absolute_difference_in_changes_between_members_as_percent_of_their_mean_size": 4.6}, "PBEsol against r²SCAN+rVV10": {"on_each_member's_sign": {"agree": 2, "disagree": 0}, "on_each_pair's_order": {"agree": 1, "disagree": 0}, "mean_difference": 0.114, "mean_absolute_difference_as_percent_of_the_mean_size": 10.2, "mean_absolute_difference_in_changes_between_members_as_percent_of_their_mean_size": 32.5}, "LDA against r²SCAN+rVV10": {"on_each_member's_sign": {"agree": 2, "disagree": 0}, "on_each_pair's_order": {"agree": 1, "disagree": 0}, "mean_difference": -0.007, "mean_absolute_difference_as_percent_of_the_mean_size": 2.7, "mean_absolute_difference_in_changes_between_members_as_percent_of_their_mean_size": 39.7}, "one-shot HSE06 against r²SCAN+rVV10": {"on_each_member's_sign": {"agree": 2, "disagree": 0}, "on_each_pair's_order": {"agree": 1, "disagree": 0}, "mean_difference": 0.0235, "mean_absolute_difference_as_percent_of_the_mean_size": 2.6, "mean_absolute_difference_in_changes_between_members_as_percent_of_their_mean_size": 37.7}}}, {"quantity": "the change in the top's vacuum level over the bottom's, with the dopants in the top layer, in eV", "methods_and_checks": ["Single points, in VASP unless another code is named, on r²SCAN+rVV10 structures that the learned potential PET-MAD searched, at 0 K with static nuclei. One-shot HSE06 is HSE06's energy and levels on r²SCAN+rVV10's orbitals, without self-consistency. Each member is in the lowest form that was found to keep its phase and its dopants' depth, and their sites in those needn't be alike. It hasn't been checked against measurements. A search with twice the effort, from another seed, found a lower form, by over 0.05 eV a cell, in 3 of 35 of the dopants' depths that keep their phase. The largest gain was 1.05 eV a cell, or 70% of their mean solution energy. A doped film often has several nearly tied forms, and which is lowest can change the vacuum's step by 1 eV, or as much as its whole size."], "members": [{"member": "HfO2", "note": "Its record lists doubts.", "r²SCAN+rVV10": -0.14, "r²SCAN": -0.13, "PBEsol": -0.2, "LDA": -0.24}, {"member": "ZrO2", "note": "Its record lists doubts. With the dopants in the second layer, it was found to keep its phase only in another form than like films', far above one that doesn't, so no value here counts from there.", "r²SCAN+rVV10": -0.01, "r²SCAN": 0.0, "PBEsol": -0.08, "LDA": -0.1}], "agreement": {"margin": 0.05, "all methods": {"on_each_member's_sign": {"agree": 1, "disagree": 0, "too_close_to_tell": 1}, "on_each_pair's_order": {"agree": 1, "disagree": 0}}, "r²SCAN against r²SCAN+rVV10": {"on_each_member's_sign": {"agree": 1, "disagree": 0, "too_close_to_tell": 1}, "on_each_pair's_order": {"agree": 1, "disagree": 0}, "mean_difference": 0.01, "mean_absolute_difference_as_percent_of_the_mean_size": 13.3, "mean_absolute_difference_in_changes_between_members_as_percent_of_their_mean_size": 0.0}, "PBEsol against r²SCAN+rVV10": {"on_each_member's_sign": {"agree": 1, "disagree": 0, "too_close_to_tell": 1}, "on_each_pair's_order": {"agree": 1, "disagree": 0}, "mean_difference": -0.065, "mean_absolute_difference_as_percent_of_the_mean_size": 86.7, "mean_absolute_difference_in_changes_between_members_as_percent_of_their_mean_size": 7.7}, "LDA against r²SCAN+rVV10": {"on_each_member's_sign": {"agree": 1, "disagree": 0, "too_close_to_tell": 1}, "on_each_pair's_order": {"agree": 1, "disagree": 0}, "mean_difference": -0.095, "mean_absolute_difference_as_percent_of_the_mean_size": 126.7, "mean_absolute_difference_in_changes_between_members_as_percent_of_their_mean_size": 7.7}}}]}